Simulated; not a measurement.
{"formula": "Na2UHf2Se6", "space_group": "C2/m", "property": "band gap", "method": {"name": "HSE06, without phonons or spin–orbit coupling", "program": "dft", "known_error": "In our tests HSE06 left no gap in two magnets that are measured to have one of about 1 eV or more."}, "notes": ["The calculation keeps the crystal's symmetry, so it could miss a gap that needs orbitals or charges to order, or atoms to pair.", "The remaining notes are on the crystal's structure and ground state.", "A partly filled 5f shell has several states in r²SCAN, and a calculation can end in one that is up to 0.1 eV per atom above the lowest, with another gap and another ranking of the magnetic orders. In our tests, r²SCAN's volumes for metals with moments on uranium ran from 4% too small to 7% too large.", "DFT can miss strong correlation in the 5f bands of uranium, so the real states at the Fermi level may be quite different.", "r²SCAN+rVV10 can give a metal moments that are too large, or that the real one lacks, and can choose the wrong order."], "caution": "Some of these results are doubtful; see the notes after them.", "values": {"band_gap_eV": 0.0}, "structure": {"cell": {"a": 6.713, "b": 11.755, "c": 7.319, "beta": 107.32}, "sites": [["Na", "4g", 0, 0.1599, 0], ["U", "2c", 0, 0, 0.5], ["Hf", "4h", 0, 0.3333, 0.5], ["Se", "4i", 0.2847, 0, 0.2697], ["Se", "8j", 0.2508, 0.1772, 0.7287]], "relaxed_in": "r²SCAN+rVV10", "starting_structure": "a calculated one from the Alexandria database"}, "ground_state": {"method": "r²SCAN+rVV10", "program": "dft", "energy_above_hull_meV_per_atom": 39, "band_gap_eV": 0.0, "band_gap_with_spin_orbit_eV": 0.0, "magnetic_order": "ferromagnetic", "kind_of_order_is_decided_in_this_method": false}, "notes_on_the_results": {"notes": ["It isn't counted as a half-metal in HSE06: the minority spin has a gap of 2.04 eV, but the Fermi level lies at or beyond its upper edge.", "HSE06's state is the lower of two that were found with the d or f orbitals filled differently, by 1 meV per atom.", "The remaining notes are on the crystal's structure and ground state.", "The ground state's moments on uranium are the spins alone, without the orbital moments that spin–orbit coupling brings. The real moments on uranium, and their order, may be quite different, and in many such metals they vanish.", "The magnetic order is undecided, since the lowest states are too close to rank with confidence."]}, "run_times": {"this_property": ["HSE06 single point with band energies, 4 runs (11 atoms, 4×4×4 k-mesh, bands at 6 k-points, spin-polarised): 7.3 to 17 min each on 32 vCPUs (Intel Xeon), summing to 55 min.", "PBEsol+U single point, 4 runs (11 atoms, 12 k-points, spin-polarised): 11 s to 2.0 min each on 4 vCPUs (Intel Xeon), summing to 3.8 min.", "PBEsol+U search for the lowest filling of the orbitals (11 atoms, 12 k-points, spin-polarised, light settings): 92 s on 4 vCPUs (Intel Xeon).", "Together these used 29 vCPU-hours."]}}